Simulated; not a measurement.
{"formula": "Y2ZnS4", "space_group": "Pnma", "property": "elastic stiffness", "method": {"name": "r²SCAN, from the stresses under strains of about 1% with the atoms relaxed, at 0 K", "program": "dft", "known_error": "In our tests of r²SCAN on semiconductors and insulators without moments, the bulk modulus was typically 6% from the measured one (167 crystals), and the shear modulus 4%, mostly too high (57)."}, "notes": ["The constants are the independent ones, in Voigt's notation, with x along a and y in the plane of a and b.", "The first three moduli are a polycrystal's, as Hill's means of Reuss's and Voigt's bounds, and they give the sound speeds and the Debye temperature. The hydrostatic bulk modulus is a single crystal's, in the limit of zero pressure. The minimum conductivity is Cahill's estimate of what vibrations alone would carry in the same solid fully disordered, at high temperature, and isn't the crystal's.", "An elastically stable crystal can still have unstable vibrations.", "The remaining notes are on the crystal's structure and ground state.", "The gap in r²SCAN is typically 20 to 30% too narrow, by our tests."], "caution": "The crystal's structure or ground state is in some doubt; see the notes after the results.", "structure": {"cell": {"a": 13.518, "b": 7.892, "c": 6.306}, "sites": [["Y", "4a", 0, 0, 0], ["Y", "4c", 0.2336, 0.25, 0.4947], ["Zn", "4c", 0.4081, 0.25, 0.912], ["S", "4c", 0.0687, 0.25, 0.7414], ["S", "4c", 0.4096, 0.25, 0.2738], ["S", "8d", 0.1679, 0.5158, 0.2463]], "relaxed_in": "r²SCAN", "starting_structure": "a calculated one from the Materials Project"}, "values": {"bulk_modulus_GPa": 70.3, "shear_modulus_GPa": 29.5, "young_modulus_GPa": 77.6, "poisson_ratio": 0.32, "elastically_stable": true, "elastic_constants_GPa": {"C11": 99.3, "C12": 50.9, "C13": 51.1, "C22": 109, "C23": 51.2, "C33": 120, "C44": 30.8, "C55": 30.4, "C66": 28.2}, "density_g_per_cm3": 3.67, "hydrostatic_bulk_modulus_GPa": 70.1, "bulk_modulus_bounds_GPa": [70.1, 70.5], "shear_modulus_bounds_GPa": [29.4, 29.6], "universal_anisotropy_index": 0.03, "bulk_over_shear_modulus": 2.39, "young_moduli_along_x_y_z_GPa": [67.8, 76.0, 86.3], "linear_compressibilities_along_x_y_z_per_TPa": [5.64, 4.71, 3.91], "longitudinal_sound_speed_km_per_s": 5.47, "transverse_sound_speed_km_per_s": 2.83, "mean_sound_speed_km_per_s": 3.17, "debye_temperature_K": 327, "minimum_lattice_thermal_conductivity_W_per_m_K": 0.74}, "ground_state": {"method": "r²SCAN", "program": "dft", "energy_above_hull_meV_per_atom": 17, "magnetic_order": "none"}, "notes_on_the_results": {"notes": ["The remaining notes are on the crystal's structure and ground state.", "Learned potentials relaxed some other structures of this formula and put them higher, and DFT didn't calculate them, so one may still be lower."]}, "run_times": {"this_property": ["r²SCAN relaxation in a fixed cell for the elastic constants, 6 runs (28 atoms, 36 k-points): from 56 s to 2.2 min (both of those: 5 steps) on 4 vCPUs, summing to 9.1 min.", "r²SCAN relaxation in a fixed cell for the elastic constants (28 atoms, 36 k-points, 3 steps): 13 s on 16 vCPUs (AMD EPYC).", "Together these used 40 vCPU-minutes."]}}